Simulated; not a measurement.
{"material": "amorphous Hf₀.₆Al₀.₄O₁.₈ on GaN", "family": "amorphous insulators on GaN and silicon carbide", "design": {"channel": "GaN", "host": "Hf", "guest": "Al", "share": 0.4, "nitrogen": 0}, "what": "one cell of amorphous Hf₀.₆Al₀.₄O₁.₈", "formula": "Al16Hf24O72", "method": "Quenched from the melt with the learned potential PET-MAD, which also gave the vibrations, and relaxed with its cell in r²SCAN (our DFT code). The gap with vibrations is from one snapshot, so its difference from the gap at rest is noisy. A gap is at Γ. It passes over one filled level for every 20 anions, and up to as many empty ones that are spread over fewer than ten atoms. The optical permittivity is from r²SCAN in VASP.", "check_against_measurements": {"summary": "Barriers for holes were compared with 18 photoemission values from three groups, mostly of simple oxides on GaN. A change of insulator within one group's values was 0.63 eV off, against 1.03 eV for predicting no change, but among the metal oxides alone it was hardly better than predicting no change. Barriers for electrons failed the same check (1.6 eV off, no better than no change), and oxynitrides, the interface's own dipole and the other properties are unchecked.", "properties": {"barrier for holes": {"bar": "missed, with an error in a change of 0.63 eV, where 0.5 was allowed and predicting no change gives 1.03", "least_change_taken_as_resolved": "0.65 eV"}}, "failed": {"barrier for electrons": "an error in a change of 1.63 eV, against a bar of 0.50 and 1.60 for predicting no change"}}, "known_limit": "Against 12 measured cases on GaN and SiC, ten of this method's conduction edges were within about 0.8 eV, as often high as low. MgO's was about 3 eV too low, and that of an oxide of Al and Ti 1.5 eV too high. So a change in the barrier for electrons between insulators was no better than predicting none.", "caveats": ["By our own rule, a cell is partly crystallised if its cations' strongest Bragg peak is over half a perfect crystal's. Glassy ones have 0.15 to 0.4 of it, and some lie between.", "The hybrid's gaps of these glasses can miss those of real films by about 2 eV either way. Silica's is 9.9 eV against a measured 8.9 (Afanas'ev and Stesmans, 2000), and MgO's barriers on GaN are 2.3 eV for holes and 0.1 for electrons, against a measured 1.2 and 2.8 (Supardan and colleagues, 2019)."], "quench_ps": 13.8, "partly_crystallised": false, "density_g_cm3": 6.816, "optical_permittivity_zz": 3.524, "gap_ev": {"r2scan": 4.64, "hse06": 5.748, "dielectric_dependent_pbe0": 6.827, "dielectric_dependent_pbe0_with_vibrations": 6.62}, "cations": {"Al": {"anions_around": 4.375, "median_bond_angstrom": 1.799}, "Hf": {"anions_around": 6.375, "median_bond_angstrom": 2.113}}, "largest_force_left_ev_angstrom": 0.039, "structure_from_learned_potential": {"lattice_angstrom": [[11.281, 0.0, 0.0], [0.0, 11.281, 0.0], [0.0, 0.0, 11.281]], "sites_fractional": [["O", 0.4282, 0.8471, 0.9732], ["O", 0.3412, 0.6477, 0.8232], ["O", 0.9436, 0.6629, 0.268], ["Hf", 0.5019, 0.3024, 0.313], ["O", 0.3583, 0.407, 0.2616], ["Hf", 0.1701, 0.597, 0.9798], ["Hf", 0.1663, 0.4454, 0.3045], ["O", 0.6357, 0.6431, 0.5725], ["Hf", 0.7495, 0.6644, 0.7341], ["O", 0.7579, 0.5316, 0.3584], ["O", 0.2168, 0.4842, 0.1178], ["O", 0.6598, 0.1193, 0.7907], ["O", 0.746, 0.4861, 0.7861], ["O", 0.2317, 0.2569, 0.9282], ["O", 0.7369, 0.7461, 0.1398], ["Hf", 0.4707, 0.5205, 0.8509], ["Al", 0.9405, 0.0538, 0.9343], ["Hf", 0.2946, 0.8362, 0.8579], ["O", 0.4695, 0.2527, 0.143], ["Hf", 0.0953, 0.3406, 0.84], ["O", 0.8871, 0.6419, 0.6307], ["Al", 0.7038, 0.8689, 0.2343], ["Al", 0.6778, 0.0505, 0.9325], ["Hf", 0.3751, 0.5774, 0.1843], ["O", 0.9446, 0.8243, 0.0712], ["O", 0.991, 0.4105, 0.2591], ["O", 0.6531, 0.9066, 0.8813], ["O", 0.5239, 0.6497, 0.1123], ["Al", 0.9849, 0.0644, 0.4399], ["O", 0.2119, 0.9145, 0.0054], ["O", 0.5274, 0.1097, 0.5982], ["O", 0.6906, 0.7901, 0.3642], ["Al", 0.2632, 0.8476, 0.1366], ["O", 0.099, 0.2658, 0.6658], ["O", 0.9881, 0.3509, 0.9915], ["O", 0.2029, 0.4706, 0.8687], ["Hf", 0.8651, 0.492, 0.9387], ["O", 0.8096, 0.1066, 0.9818], ["Al", 0.9749, 0.7893, 0.9153], ["O", 0.9991, 0.5984, 0.0255], ["O", 0.1368, 0.1024, 0.4813], ["Al", 0.9886, 0.1525, 0.6963], ["O", 0.5361, 0.8813, 0.535], ["O", 0.8039, 0.9882, 0.2327], ["O", 0.8982, 0.4003, 0.4997], ["Hf", 0.5824, 0.786, 0.0048], ["Hf", 0.0871, 0.7299, 0.361], ["Al", 0.4051, 0.0868, 0.4986], ["Al", 0.3962, 0.8394, 0.5967], ["O", 0.1725, 0.2791, 0.1922], ["O", 0.1326, 0.8425, 0.2242], ["O", 0.8543, 0.6851, 0.8785], ["Hf", 0.193, 0.08, 0.9476], ["O", 0.1866, 0.3596, 0.4475], ["Hf", 0.4981, 0.5608, 0.5068], ["Hf", 0.313, 0.3152, 0.0821], ["O", 0.22, 0.9972, 0.7883], ["O", 0.5841, 0.119, 0.032], ["O", 0.9805, 0.9185, 0.3733], ["O", 0.794, 0.544, 0.0963], ["O", 0.4346, 0.4809, 0.6686], ["O", 0.973, 0.4588, 0.7852], ["O", 0.1236, 0.7426, 0.881], ["O", 0.5909, 0.6515, 0.8641], ["Hf", 0.1538, 0.9423, 0.6056], ["Al", 0.8889, 0.6795, 0.122], ["O", 0.7428, 0.3458, 0.9602], ["O", 0.6395, 0.1752, 0.2748], ["O", 0.3817, 0.6833, 0.5581], ["O", 0.4269, 0.1359, 0.3504], ["O", 0.4996, 0.5911, 0.3312], ["Hf", 0.6634, 0.5846, 0.227], ["O", 0.3227, 0.1139, 0.0666], ["Al", 0.6601, 0.7904, 0.5122], ["O", 0.9807, 0.1241, 0.2817], ["Hf", 0.0001, 0.2638, 0.1541], ["O", 0.7215, 0.838, 0.6535], ["O", 0.0392, 0.0795, 0.0608], ["Hf", 0.999, 0.5137, 0.6089], ["O", 0.535, 0.3384, 0.8055], ["O", 0.5865, 0.9171, 0.144], ["O", 0.3364, 0.2129, 0.5763], ["O", 0.9859, 0.0262, 0.6091], ["Hf", 0.9866, 0.9519, 0.2002], ["O", 0.4149, 0.461, 0.0094], ["O", 0.2332, 0.6204, 0.3096], ["Al", 0.8112, 0.2794, 0.5427], ["O", 0.8377, 0.1537, 0.4486], ["Hf", 0.7125, 0.2995, 0.7879], ["O", 0.2527, 0.8001, 0.6816], ["O", 0.0304, 0.1516, 0.8471], ["O", 0.9556, 0.9275, 0.8539], ["O", 0.3185, 0.9614, 0.5311], ["O", 0.0422, 0.56, 0.4303], ["Hf", 0.4622, 0.056, 0.1716], ["Al", 0.9088, 0.5073, 0.3577], ["Hf", 0.4891, 0.2971, 0.6334], ["Al", 0.1881, 0.2393, 0.5368], ["O", 0.3644, 0.923, 0.2192], ["Al", 0.7965, 0.1369, 0.2927], ["O", 0.2823, 0.6997, 0.0834], ["O", 0.1115, 0.803, 0.5157], ["O", 0.8218, 0.2509, 0.1837], ["O", 0.6689, 0.3118, 0.6063], ["O", 0.8592, 0.2365, 0.6897], ["Hf", 0.5986, 0.966, 0.7008], ["Al", 0.2769, 0.6412, 0.6745], ["O", 0.1632, 0.551, 0.6406], ["O", 0.4966, 0.3807, 0.4728], ["Hf", 0.6642, 0.2666, 0.1013], ["O", 0.6119, 0.4091, 0.2039], ["O", 0.4465, 0.89, 0.7421]]}, "structure_after_r2scan": {"lattice_angstrom": [[11.559, 0.064, 0.261], [0.064, 11.053, -0.122], [0.261, -0.122, 11.196]], "sites_fractional": [["O", 0.4307, 0.8536, 0.976], ["O", 0.344, 0.6514, 0.8217], ["O", 0.9346, 0.6699, 0.2718], ["Hf", 0.5025, 0.3128, 0.3065], ["O", 0.3501, 0.4065, 0.2637], ["Hf", 0.1704, 0.5976, 0.9856], ["Hf", 0.1588, 0.4518, 0.3065], ["O", 0.6403, 0.6345, 0.5748], ["Hf", 0.7606, 0.663, 0.728], ["O", 0.7526, 0.5253, 0.3568], ["O", 0.2107, 0.4838, 0.1216], ["O", 0.6585, 0.1161, 0.7839], ["O", 0.7527, 0.4853, 0.7846], ["O", 0.2254, 0.2616, 0.9367], ["O", 0.7357, 0.7483, 0.1308], ["Hf", 0.466, 0.5209, 0.8549], ["Al", 0.9431, 0.0493, 0.9303], ["Hf", 0.3009, 0.8379, 0.86], ["O", 0.47, 0.2496, 0.1416], ["Hf", 0.0981, 0.3434, 0.8441], ["O", 0.8962, 0.6307, 0.6268], ["Al", 0.6991, 0.8691, 0.2329], ["Al", 0.6807, 0.0442, 0.9221], ["Hf", 0.3729, 0.5786, 0.1869], ["O", 0.9412, 0.828, 0.0701], ["O", 0.9886, 0.4162, 0.2597], ["O", 0.6514, 0.898, 0.8728], ["O", 0.5225, 0.6542, 0.1219], ["Al", 0.9877, 0.0633, 0.4434], ["O", 0.2146, 0.9176, 0.0089], ["O", 0.5213, 0.1071, 0.596], ["O", 0.6805, 0.7721, 0.3536], ["Al", 0.26, 0.849, 0.1385], ["O", 0.0949, 0.2747, 0.6638], ["O", 0.9896, 0.355, 0.9951], ["O", 0.2067, 0.4747, 0.8639], ["Hf", 0.8658, 0.4924, 0.9358], ["O", 0.8081, 0.0982, 0.971], ["Al", 0.9807, 0.7806, 0.9146], ["O", 0.9979, 0.6061, 0.0198], ["O", 0.1401, 0.1013, 0.4796], ["Al", 0.9849, 0.1625, 0.6966], ["O", 0.5388, 0.874, 0.5328], ["O", 0.8011, 0.9852, 0.2413], ["O", 0.8969, 0.4023, 0.4957], ["Hf", 0.5787, 0.7847, 0.006], ["Hf", 0.0776, 0.7398, 0.3646], ["Al", 0.405, 0.0898, 0.4946], ["Al", 0.3971, 0.8395, 0.595], ["O", 0.1699, 0.2763, 0.1982], ["O", 0.1261, 0.8427, 0.22], ["O", 0.8565, 0.6847, 0.8742], ["Hf", 0.1903, 0.0825, 0.9506], ["O", 0.1663, 0.3676, 0.4551], ["Hf", 0.5049, 0.5542, 0.5118], ["Hf", 0.3125, 0.311, 0.0888], ["O", 0.2262, 0.0039, 0.791], ["O", 0.5902, 0.1121, 0.031], ["O", 0.9757, 0.9136, 0.3769], ["O", 0.799, 0.543, 0.0998], ["O", 0.4344, 0.4787, 0.6721], ["O", 0.9805, 0.4614, 0.7862], ["O", 0.1318, 0.7427, 0.8849], ["O", 0.5874, 0.6444, 0.8701], ["Hf", 0.1582, 0.9485, 0.6117], ["Al", 0.887, 0.6814, 0.124], ["O", 0.7483, 0.3428, 0.9593], ["O", 0.6455, 0.1878, 0.2816], ["O", 0.3871, 0.6799, 0.5583], ["O", 0.4315, 0.1373, 0.3457], ["O", 0.4982, 0.5749, 0.335], ["Hf", 0.6633, 0.5887, 0.2288], ["O", 0.3233, 0.1161, 0.0616], ["Al", 0.6608, 0.78, 0.5072], ["O", 0.9851, 0.1228, 0.2854], ["Hf", 0.0025, 0.2662, 0.157], ["O", 0.725, 0.8365, 0.6404], ["O", 0.0327, 0.079, 0.0587], ["Hf", 0.0138, 0.4988, 0.6034], ["O", 0.534, 0.3402, 0.8104], ["O", 0.5817, 0.9168, 0.1526], ["O", 0.3336, 0.219, 0.574], ["O", 0.9884, 0.0316, 0.61], ["Hf", 0.9827, 0.9516, 0.2008], ["O", 0.4081, 0.4655, 0.0172], ["O", 0.2278, 0.6277, 0.3096], ["Al", 0.809, 0.2841, 0.543], ["O", 0.8373, 0.1526, 0.4517], ["Hf", 0.7083, 0.3022, 0.7891], ["O", 0.2551, 0.8026, 0.6825], ["O", 0.0289, 0.1543, 0.8447], ["O", 0.9697, 0.92, 0.8485], ["O", 0.3224, 0.9631, 0.5317], ["O", 0.0369, 0.5668, 0.4274], ["Hf", 0.4551, 0.0536, 0.1673], ["Al", 0.9022, 0.5142, 0.3617], ["Hf", 0.4901, 0.2922, 0.6372], ["Al", 0.1894, 0.2414, 0.5342], ["O", 0.3538, 0.9258, 0.223], ["Al", 0.7943, 0.1385, 0.2989], ["O", 0.286, 0.6997, 0.0812], ["O", 0.1165, 0.8115, 0.5173], ["O", 0.8294, 0.2395, 0.1789], ["O", 0.667, 0.3127, 0.6078], ["O", 0.857, 0.2444, 0.6888], ["Hf", 0.5966, 0.9616, 0.6951], ["Al", 0.2793, 0.6402, 0.6751], ["O", 0.1672, 0.5543, 0.6353], ["O", 0.5002, 0.3713, 0.4765], ["Hf", 0.6747, 0.2563, 0.1021], ["O", 0.6134, 0.4096, 0.1922], ["O", 0.4461, 0.8894, 0.7411]]}, "run_times": ["r²SCAN and HSE06 on the channel's crystal in our DFT code (4 atoms): 11 s on 16 vCPUs (Intel Xeon).", "melt, quench and vibrations of the glass with PET-MAD, 6 runs (112 atoms): 1,629 to 2,533 s each on 4 vCPUs (AMD EPYC).", "r²SCAN relaxation of the glass in our DFT code, 6 runs (112 atoms): 223 to 724 s each on 16 vCPUs (AMD EPYC, Intel Xeon).", "levels of the glass in our DFT code, once with HSE06 and twice with dielectric-dependent PBE0, 6 runs (112 atoms): 414 to 774 s each on 16 vCPUs (AMD EPYC, Intel Xeon).", "melt and quench of the insulator on the channel with PET-MAD, 10 runs (289 atoms): 720 to 1,611 s each on 16 vCPUs (AMD EPYC, Intel Xeon).", "r²SCAN relaxation of the stack in our DFT code, 10 runs (379 atoms): 372 to 652 s each on 16 vCPUs (AMD EPYC, Intel Xeon)."]}